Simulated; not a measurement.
{"material": "AlN with Zn on 8.33% of the cation sites and Ti on 8.33% of the cation sites, stress-free", "series": ["AlN with 4 X on cation sites and 4 Ti on cation sites, in a cell of 48 formula units, stress-free: the element X changes", "AlN with n Zn on cation sites and n Ti on cation sites, in a cell of 48 formula units, stress-free: the number n changes", "Wurtzites with 4 Zn on cation sites and 4 Ti on cation sites, in a cell of 48 formula units, stress-free: the host changes", "AlN with 4 Zn on cation sites and 4 X on cation sites, in a cell of 48 formula units, stress-free: the element X changes"], "method": "Plane-wave PAW DFT in our DFT code, with static nuclei, in a neutral periodic cell of 48 formula units, Al40Zn4Ti4N48. Structures were searched with the learned potential PET-MAD, which also proposed the steps, and relaxed on r²SCAN+rVV10's forces at the k-point (¼, ¼, ¼). Values in r²SCAN, PBEsol and LDA are each relaxed again in that functional, on its own lattice, and HSE06's are single points on the r²SCAN+rVV10 structures. Energies, gaps and charges are taken on four k-points that include Γ, after a search for lower electronic states, which also tries spin in the main method, and in the others if the gap is narrow. A gap is between the last filled and the first empty level there, a defect's included. The smooth cutoff is centred at 570 eV, or 510 eV in HSE06. The cell's size and c/a are free, and it keeps its hexagonal or cubic shape. The cations are in one fixed quasi-random arrangement. Coordinations are Hoppe's effective ones, with their weighted bond lengths. The layered structure is the wurtzite's own cell, relaxed with each column's mean buckling held at zero, so it needn't be a minimum. Rock salt and zinc blende have a quasi-random arrangement of their own. Two cells' levels are lined up by the mean electrostatic potential at their N atoms. There is no vibrational, surface or interface energy.", "known_errors": ["The checks against measurements give mean differences, for r²SCAN+rVV10 unless another method is named. Our marks were set beforehand. A value's is in brackets, and changes between compositions or stresses have to be within 50% of their size, with 80% going the right way.", "The lattice constant a, against AlScN and GaScN films: 0.8% off on 13 values (mark 1%); the changes are 31% off; 9 of 9 go the right way. This met our marks.", "The ratio c/a, against AlScN, AlBN, GaScN and ZnMgO films: 0.9% off on 20 values (mark 1.5%); the changes are 33% off; 12 of 12 go the right way. This met our marks.", "The HSE06 gap, against AlScN, AlBN, AlYN and ZnMgO films: 12% off on 13 values (mark 10%); the changes are 39% off; 7 of 8 go the right way. This missed our marks.", "The dopant's share past which rock salt is lower than wurtzite, against where it first appears in films: 33% off on 4 values (mark 25%). This missed our marks. It's 49% against 35 to 40% in AlScN, 37% against 58% in ZnMgO, and 19% against 30% in AlCrN.", "Other dopants weren't checked, nor the effects of vacancies or strain.", "VASP's r²SCAN+rVV10 differs by 1% on 7 energies (of 339 meV per formula unit on average).", "In undoped crystals, on 33 energies (of 350 meV per formula unit on average), the differences from the RPA are 3% for r²SCAN+rVV10, 5% for r²SCAN, 9% for PBEsol, 6% for LDA and 4% for HSE06.", "A doped cell's stress-free phases are searched twice, the second time harder. So a lower form may remain.", "Another quasi-random arrangement of the dopants changed 36 energies between phases by 5% on average, and 27 meV per formula unit at most."], "energy_over_the_wurtzite_phase_meV_per_formula_unit": {"layered hexagonal (held flat)": {"r²SCAN+rVV10": 174.6, "r²SCAN": 185.1, "PBEsol": 142.5, "LDA": 137.8, "HSE06": 173.9, "methods_agree_on_the_sign": "yes"}, "rock salt": {"r²SCAN+rVV10": 268.6, "r²SCAN": 312.5, "PBEsol": 186.5, "LDA": 171.0, "HSE06": 268.0, "methods_agree_on_the_sign": "yes"}, "zinc blende": {"r²SCAN+rVV10": 28.1, "r²SCAN": 28.4, "PBEsol": 24.8, "LDA": 24.8, "HSE06": 33.3, "methods_agree_on_the_sign": "yes"}}, "lowest_of_these": {"r²SCAN+rVV10": "wurtzite", "r²SCAN": "wurtzite", "PBEsol": "wurtzite", "LDA": "wurtzite", "HSE06": "wurtzite"}, "changes": {"from": "AlN, stress-free", "the layered hexagonal (held flat) phase's energy over the wurtzite phase's, in meV per formula unit": {"r²SCAN+rVV10": -42.8, "r²SCAN": -42.3, "PBEsol": -42.2, "LDA": -43.4, "HSE06": -42.0, "methods_agree_on_the_sign": "yes"}, "the rock salt phase's energy over the wurtzite phase's, in meV per formula unit": {"r²SCAN+rVV10": -32.3, "r²SCAN": -29.7, "PBEsol": -22.2, "LDA": -23.0, "HSE06": -22.4, "methods_agree_on_the_sign": "yes"}, "the zinc blende phase's energy over the wurtzite phase's, in meV per formula unit": {"r²SCAN+rVV10": -19.8, "r²SCAN": -19.9, "PBEsol": -19.7, "LDA": -20.3, "HSE06": -19.0, "methods_agree_on_the_sign": "yes"}, "the wurtzite phase's gap, in eV": {"r²SCAN+rVV10": -2.87, "r²SCAN": -2.88, "PBEsol": -2.35, "LDA": -2.68, "HSE06": -2.65, "methods_agree_on_the_sign": "yes"}, "the wurtzite phase's last filled and first empty levels, in eV": {"HSE06": [0.78, -1.87]}}, "phases": {"wurtzite": {"search": "PET-MAD relaxed 51 starts, of which 51 kept this phase, and r²SCAN+rVV10 refined 2.", "r²SCAN+rVV10": {"a_A": 3.137, "c_A": 4.988, "c_over_a": 1.59, "mean_u": 0.3836, "least_and_most_buckling_of_a_column_A": [0.45, 0.63], "volume_per_cation_site_A3": 21.26, "by_element": {"Al": {"coordination": 4.0, "bond_A": 1.889, "bader_charge_e": 2.5}, "Zn": {"coordination": 4.0, "bond_A": 2.026, "bader_charge_e": 1.1}, "Ti": {"coordination": 4.0, "bond_A": 1.922, "bader_charge_e": 2.04}, "N": {"coordination": 3.9, "bond_A": 1.9, "bader_charge_e": -2.35}}}, "r²SCAN": {"a_A": 3.141, "c_A": 4.996}, "PBEsol": {"a_A": 3.145, "c_A": 4.993}, "LDA": {"a_A": 3.119, "c_A": 4.952}, "gap_eV": {"r²SCAN+rVV10": 2.02, "r²SCAN": 2.02, "PBEsol": 1.76, "LDA": 1.74, "HSE06": 2.98}}, "layered hexagonal (held flat)": {"r²SCAN+rVV10": {"a_A": 3.313, "c_A": 4.201, "c_over_a": 1.268, "mean_u": 0.5, "least_and_most_buckling_of_a_column_A": [0.0, 0.0], "volume_per_cation_site_A3": 19.96, "by_element": {"Al": {"coordination": 4.6, "bond_A": 1.946, "bader_charge_e": 2.52}, "Zn": {"coordination": 4.7, "bond_A": 2.061, "bader_charge_e": 1.16}, "Ti": {"coordination": 4.7, "bond_A": 1.974, "bader_charge_e": 2.07}, "N": {"coordination": 4.6, "bond_A": 1.956, "bader_charge_e": -2.37}}}, "r²SCAN": {"a_A": 3.316, "c_A": 4.208}, "PBEsol": {"a_A": 3.321, "c_A": 4.205}, "LDA": {"a_A": 3.296, "c_A": 4.164}, "gap_eV": {"r²SCAN+rVV10": 1.64, "r²SCAN": 1.64, "PBEsol": 1.35, "LDA": 1.34, "HSE06": 2.57}, "last_filled_and_first_empty_levels'_shifts_from_the_wurtzite_phase_eV": {"HSE06": [0.62, 0.21]}}, "rock salt": {"search": "PET-MAD relaxed 51 starts, of which 51 kept this phase, and r²SCAN+rVV10 refined 2.", "r²SCAN+rVV10": {"a_A": 4.08, "volume_per_cation_site_A3": 16.98, "by_element": {"Al": {"coordination": 5.9, "bond_A": 2.028, "bader_charge_e": 2.54}, "Ti": {"coordination": 5.9, "bond_A": 2.046, "bader_charge_e": 2.11}, "Zn": {"coordination": 6.0, "bond_A": 2.127, "bader_charge_e": 1.21}, "N": {"coordination": 5.9, "bond_A": 2.036, "bader_charge_e": -2.39}}}, "r²SCAN": {"a_A": 4.085}, "PBEsol": {"a_A": 4.088}, "LDA": {"a_A": 4.053}, "gap_eV": {"r²SCAN+rVV10": 1.55, "r²SCAN": 1.56, "PBEsol": 1.24, "LDA": 1.19, "HSE06": 2.45}, "last_filled_and_first_empty_levels'_shifts_from_the_wurtzite_phase_eV": {"HSE06": [0.3, -0.23]}}, "zinc blende": {"search": "PET-MAD relaxed 51 starts, of which 51 kept this phase, and r²SCAN+rVV10 refined 2.", "r²SCAN+rVV10": {"a_A": 4.401, "volume_per_cation_site_A3": 21.31, "by_element": {"Al": {"coordination": 4.0, "bond_A": 1.891, "bader_charge_e": 2.49}, "Ti": {"coordination": 4.0, "bond_A": 1.916, "bader_charge_e": 2.03}, "Zn": {"coordination": 4.0, "bond_A": 2.022, "bader_charge_e": 1.07}, "N": {"coordination": 3.9, "bond_A": 1.901, "bader_charge_e": -2.33}}}, "r²SCAN": {"a_A": 4.406}, "PBEsol": {"a_A": 4.408}, "LDA": {"a_A": 4.373}, "gap_eV": {"r²SCAN+rVV10": 1.9, "r²SCAN": 1.92, "PBEsol": 1.61, "LDA": 1.59, "HSE06": 2.77}, "last_filled_and_first_empty_levels'_shifts_from_the_wurtzite_phase_eV": {"HSE06": [0.29, 0.08]}}}, "r²SCAN+rVV10_structure_of_the_wurtzite_phase": {"cell_A": [[9.412, 0.0, 0.0], [0.0, 10.868, 0.0], [0.0, 0.0, 9.976]], "fractional_positions": {"Al": "0.9990 0.9995 0.9987; 0.1669 0.2480 0.9983; 0.0026 0.1637 0.2511; 0.1648 0.4104 0.2510; 0.0006 0.9993 0.5019; 0.1668 0.2456 0.5028; 0.9997 0.1659 0.7502; 0.1648 0.4136 0.7501; 0.0022 0.5005 0.9953; 0.1644 0.7524 0.9960; 0.0004 0.6682 0.2540; 0.1657 0.9220 0.2516; 0.9991 0.5011 0.5052; 0.1621 0.7557 0.5035; 0.0001 0.6677 0.7500; 0.1659 0.9183 0.7517; 0.3339 0.9994 0.9966; 0.5008 0.2491 0.9990; 0.3329 0.1660 0.2500; 0.4989 0.4088 0.2487; 0.4998 0.2451 0.5027; 0.3344 0.1642 0.7512; 0.3324 0.4973 0.9997; 0.4997 0.7521 0.9927; 0.5008 0.9257 0.2536; 0.5014 0.7565 0.5035; 0.5000 0.9183 0.7510; 0.8324 0.2482 0.9949; 0.6646 0.1632 0.2522; 0.6671 0.9994 0.5011; 0.8335 0.2458 0.5028; 0.6654 0.1657 0.7505; 0.8335 0.4162 0.7514; 0.6645 0.4992 0.9924; 0.8356 0.7520 0.9948; 0.8340 0.9220 0.2532; 0.6683 0.4990 0.5050; 0.8364 0.7529 0.5039; 0.6682 0.6681 0.7496; 0.8341 0.9177 0.7507", "Zn": "0.3321 0.0014 0.5040; 0.5022 0.4126 0.7516; 0.3332 0.6708 0.7534; 0.6673 0.0003 0.9997", "Ti": "0.3306 0.6685 0.2375; 0.3327 0.4984 0.4979; 0.8353 0.4142 0.2461; 0.6688 0.6699 0.2472", "N": "0.9992 0.0012 0.1901; 0.1646 0.2490 0.1895; 0.9994 0.1663 0.4408; 0.1595 0.4147 0.4404; 0.9996 0.0022 0.6913; 0.1656 0.2487 0.6925; 0.9997 0.1670 0.9413; 0.1667 0.4157 0.9417; 0.0037 0.5018 0.1904; 0.1606 0.7529 0.1909; 0.9988 0.6644 0.4419; 0.1556 0.9132 0.4361; 0.9998 0.4992 0.6937; 0.1563 0.7555 0.6899; 0.0005 0.6651 0.9421; 0.1650 0.9171 0.9439; 0.3326 0.0004 0.1901; 0.5014 0.2468 0.1913; 0.3323 0.1788 0.4356; 0.5071 0.4152 0.4391; 0.3316 0.9991 0.7047; 0.4994 0.2390 0.6878; 0.3331 0.1679 0.9435; 0.4979 0.4175 0.9561; 0.3311 0.4943 0.1982; 0.5023 0.7557 0.1901; 0.3327 0.6724 0.4346; 0.5092 0.9135 0.4384; 0.3228 0.4958 0.6802; 0.5103 0.7536 0.6888; 0.3316 0.6646 0.9651; 0.4916 0.9117 0.9389; 0.6688 0.0004 0.2027; 0.8342 0.2475 0.1907; 0.6686 0.1674 0.4417; 0.8347 0.4155 0.4389; 0.6690 0.0001 0.6913; 0.8343 0.2513 0.6915; 0.6669 0.1775 0.9375; 0.8347 0.4178 0.9453; 0.6640 0.4989 0.1903; 0.8374 0.7521 0.1910; 0.6686 0.6656 0.4385; 0.8349 0.9160 0.4431; 0.6778 0.5052 0.6898; 0.8343 0.7501 0.6919; 0.6677 0.6665 0.9445; 0.8439 0.9116 0.9375"}}, "run_times": ["one phase's search with PET-MAD, and its r²SCAN+rVV10 relaxations in our DFT code, 6 runs (96 atoms): 72 to 174 s each on 8 vCPUs (AMD EPYC).", "one route's r²SCAN+rVV10 relaxations and elastic bands in our DFT code, with starts and steps from PET-MAD (96 atoms): 612 s on 8 vCPUs (AMD EPYC).", "r²SCAN+rVV10 single points in our DFT code, with a search for lower electronic states and Bader charges (96 atoms): 362 s on 16 vCPUs (AMD EPYC).", "the phases, bands and saddle relaxed again in r²SCAN, in our DFT code, with steps from PET-MAD (96 atoms): 231 s on 8 vCPUs (AMD EPYC).", "r²SCAN single points in our DFT code, with a search for lower electronic states (96 atoms): 283 s on 16 vCPUs (AMD EPYC).", "the phases, bands and saddle relaxed again in PBEsol, in our DFT code, with steps from PET-MAD (96 atoms): 247 s on 8 vCPUs (AMD EPYC).", "PBEsol single points in our DFT code, with a search for lower electronic states (96 atoms): 62 s on 16 vCPUs (AMD EPYC).", "the phases, bands and saddle relaxed again in LDA, in our DFT code, with steps from PET-MAD (96 atoms): 407 s on 8 vCPUs (AMD EPYC).", "LDA single points in our DFT code, with a search for lower electronic states (96 atoms): 86 s on 16 vCPUs (Intel Xeon).", "HSE06 single points in our DFT code, with a search for lower electronic states (96 atoms): 2,041 s on 16 vCPUs (Intel Xeon)."]}